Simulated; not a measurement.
{"formula": "Mn3Ti3Sb2O16", "space_group": "P1", "property": "magnetic ground state among collinear orders", "method": {"name": "r²SCAN+U (U = 1.7 eV on Mn and 1.4 eV on Ti)", "program": "dft", "known_error": "On oxides and halides with a U in our tests, it told rightly whether a magnet has a net moment or is an antiferromagnet in 158 of 184, missed measured ordered moments by 0.3 μB on average, and gave an order to 10 of 11 that really have none. Its competing phases and elements may have used any of our builds. Put on one zero, their energies agreed within 0.13 meV per atom in nine of ten, but about one magnetic run in fifty ended in another state."}, "notes": ["The moments are spins alone, and a site's is that within a sphere whose radius is about 0.4 of its atom's shortest bond.", "A label such as Mn1 counts that element's sites, in the structure's order.", "The values with spin–orbit coupling rest on a further run, with no atom moved and the spins started along c. All the others leave it out.", "In our tests on oxides, the gap in r²SCAN with a U missed measured ones by 0.5 eV on average, and was about as often too wide as too narrow."], "caution": "Some of these results are doubtful; see the notes after them.", "structure": {"cell": {"a": 5.854, "b": 5.935, "c": 9.24, "alpha": 90.74, "beta": 90.37, "gamma": 119.03}, "sites": [["Mn", "1a", 0, 0, 0], ["Mn", "1a", 0.1642, 0.3296, 0.4961], ["Mn", "1a", 0.5014, 0.5122, 0.0025], ["Ti", "1a", 0.1729, 0.8293, 0.5043], ["Ti", "1a", 0.5116, 0.0179, 0.0018], ["Ti", "1a", 0.6717, 0.3353, 0.5036], ["Sb", "1a", 0.0106, 0.5103, 0.7814], ["Sb", "1a", 0.6627, 0.8143, 0.2781], ["O", "1a", 0.1716, 0.8349, 0.896], ["O", "1a", 0.1829, 0.3567, 0.889], ["O", "1a", 0.2949, 0.6711, 0.6369], ["O", "1a", 0.332, 0.1684, 0.5928], ["O", "1a", 0.3363, 0.1805, 0.0938], ["O", "1a", 0.3727, 0.6849, 0.1254], ["O", "1a", 0.504, 0.4984, 0.3932], ["O", "1a", 0.5067, 0.9856, 0.3958], ["O", "1a", 0.6667, 0.8259, 0.9016], ["O", "1a", 0.6794, 0.3415, 0.8955], ["O", "1a", 0.7853, 0.6513, 0.1316], ["O", "1a", 0.8036, 0.1093, 0.1344], ["O", "1a", 0.85, 0.6416, 0.6311], ["O", "1a", 0.8591, 0.2198, 0.6332], ["O", "1a", 0.9851, 0.9649, 0.3896], ["O", "1a", 0.9992, 0.4918, 0.398]], "relaxed_in": "r²SCAN+U (U = 1.7 eV on Mn and 1.4 eV on Ti)", "starting_structure": "a calculated one from the Alexandria database"}, "values": {"magnetic_order": "ferromagnetic", "kind_of_order_is_decided_in_this_method": true, "net_moment_μB_per_formula_unit": 11.0, "magnetisation_T": 0.46, "site_moments_μB": {"Mn1": 3.35, "Mn2": 3.31, "Mn3": 2.66, "Ti2": 0.04, "O2": 0.06, "O3": 0.04, "O6": -0.05, "O9": -0.05, "O15": 0.04}, "with_spin_orbit": {"sizes_of_spin_moments_μB": {"Mn": {"from": 2.66, "to": 3.35}}, "net_spin_moment_μB_per_formula_unit": 11.0}, "without_it_on_the_same_k_points": {"sizes_of_spin_moments_μB": {"Mn": {"from": 2.66, "to": 3.35}}, "net_spin_moment_μB_per_formula_unit": 11.0}, "list_of_orders": [{"order": "parallel spins", "energy_meV_per_magnetic_atom": 0}, {"order": "spins opposed in none of the Mn1–Mn3 pairs at 2.95 Å, none of the Mn1–Mn2 pairs at 4.86 Å, all of the Mn2–Mn3 pairs at 4.96 Å and none of the Mn1–Mn3 pairs at 5.02 Å", "energy_meV_per_magnetic_atom": 1.1}, {"order": "spins opposed in none of the Mn1–Mn3 pairs at 2.95 Å, all of the Mn1–Mn2 pairs at 4.86 Å, none of the Mn2–Mn3 pairs at 4.96 Å and none of the Mn1–Mn3 pairs at 5.02 Å", "energy_meV_per_magnetic_atom": 1.4}, {"order": "spins opposed in all of the Mn1–Mn3 pairs at 2.95 Å, all of the Mn1–Mn2 pairs at 4.86 Å, all of the Mn2–Mn3 pairs at 4.96 Å and none of the Mn1–Mn3 pairs at 5.02 Å", "energy_meV_per_magnetic_atom": 7.9}]}, "ground_state": {"method": "r²SCAN+U", "program": "dft", "energy_above_hull_meV_per_atom": 111}, "notes_on_the_results": {"notes": ["By their coarse meshes of k-points, the list's energies can be several meV off.", "This is the lowest state found from 32 collinear starts. The list's distances and energies, per Mn, are from rougher runs with fewer k-points, on the structure relaxed from parallel spins. With the full k-points, and relaxed only where that promised a gain, the best other state lies 1.1 meV per Mn higher. The list leaves out further states, from +1.7 up.", "The electrons with a U may settle in several states, and this is the lowest that a search found in this cell."]}}